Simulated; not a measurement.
{"formula": "PtSn2Bi2Se2", "space_group": "C2/m", "property": "band gap", "method": {"name": "HSE06, without phonons or spin–orbit coupling, but for the values that name the coupling", "program": "dft", "known_error": "In our tests HSE06 closed several narrow gaps, of up to 0.3 eV, and an optical one of 0.75 eV. A zero can also be false where the real crystal has a lower symmetry."}, "notes": ["The calculation keeps the crystal's symmetry, so it could miss a gap that needs orbitals or charges to order, or atoms to pair."], "values": {"band_gap_eV": 0.0, "band_gap_with_spin_orbit_eV": 0.0}, "structure": {"cell": {"a": 12.469, "b": 4.005, "c": 9.196, "beta": 124.51}, "sites": [["Pt", "2a", 0, 0, 0], ["Sn", "4i", 0.257, 0, 0.1547], ["Bi", "4i", 0.4508, 0, 0.7642], ["Se", "4i", 0.1704, 0, 0.6041]], "relaxed_in": "r²SCAN+rVV10", "starting_structure": "a calculated one from the Alexandria database"}, "ground_state": {"method": "r²SCAN+rVV10", "program": "dft", "energy_above_hull_meV_per_atom": 112, "band_gap_eV": 0.0, "band_gap_with_spin_orbit_eV": 0.0, "magnetic_order": "none"}, "notes_on_the_results": {"notes": ["When HSE06 is made self-consistent with spin–orbit coupling, there is still no gap.", "The remaining notes are on the crystal's structure and ground state.", "Spin–orbit coupling takes the ground state's density of states at the Fermi level from 0.42 to 0.56 per eV per atom."]}, "run_times": {"this_property": ["HSE06 single point with band energies (7 atoms, 108 k-points, bands at 12 k-points): 46 s on 16 vCPUs (Intel Xeon).", "HSE06 single point (7 atoms, 108 k-points): 20 s on 16 vCPUs (AMD EPYC).", "r²SCAN+SOC single point with band energies (7 atoms, 180 k-points, with a search for the band edges over many further k-points): 25 s on 16 vCPUs (AMD EPYC).", "HSE06+SOC single point with band energies (7 atoms, 108 k-points, bands at 3 k-points): 1.7 min on 32 vCPUs (AMD EPYC).", "r²SCAN single point (7 atoms, 60 k-points): 9 s on 4 vCPUs (Intel Xeon).", "r²SCAN single point (7 atoms, 480 k-points): 11 s on 16 vCPUs (AMD EPYC).", "r²SCAN single point with band energies (7 atoms, 240 k-points, bands at 347 k-points): 11 s on 16 vCPUs (AMD EPYC).", "Together these used 85 vCPU-minutes."]}}